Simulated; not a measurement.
{"material": "amorphous SiO₂/largely crystalline HfO₂ with an oxide layer of 50% Li and 50% Sn, at 3.6×10¹⁴ cations/cm²", "family": "thinner and thicker dipole layers between amorphous silica and largely crystalline hafnia", "design": {"dopant": "Sn", "codopant": "Li", "share": 50, "cations": 4}, "added_cations_1e14_per_cm2": {"Li": 1.81, "Sn": 1.81}, "method": "Learned potentials made this structure. NEP89 quenched the two films, and PET-MAD relaxed them, and then, with every mass set to 25 u, melted the middle of the stack at 5000 K, held it at 3200 K for 4.5 ps, cooled it to 1400 K in 9 ps and then to 100 K, and relaxed it. r²SCAN at 500 eV (PAW, Γ point, dipole correction) then relaxed it for up to 12 steps, towards 0.12 eV/Å. Atoms tagged 0 stayed where the potentials put them, and those tagged 2 moved as one body. The undoped stacks' and crystalline oxides' values were calculated beforehand in the DFT code, with the same PAW files. A threshold shift is the vacuum step of a blank, which is the same stack with a layer of HfO₂, less this stack's. The blank's layer has as many cations as this one. What HSE06 adds to the blank is taken from a blank with eight. No cell was tested for whether bonds still join the silica to the hafnia.", "check_against_measurements": "At this dose the method failed its check. With La, Al and Y, mean shifts from the blank were 0.165 V off, where predicting no shift gives 0.166, though the three came out in the measured order. From the stack with no layer, which wasn't the check's zero, they were 0.05 V off. The measured values were interpolated or scaled from other doses, and the other elements and quantities are unchecked at this one. No measured shift was compared for Li. No measured shift was compared for Sn.", "limits": "There is no silicon channel, gate metal or fixed charge, and the layer was put at the interface by hand. The potentials have no explicit long-range electrostatics. PET-MAD's energies favour large dipoles more than r²SCAN's do, so it probably exaggerates differences between layers. The slab's free faces can set its gap. The melt's height is fixed by an assumed volume for each oxide, which the added thickness mostly repeats.", "note": "This is one small glass. Its step scatters from glass to glass by 0.6 to 1.2 V, depending on the layer, so only the mean of many is a prediction. A state's shares are as the DFT code divides it among the atoms, and another division would give other shares.", "zero_of_the_shifts": "The blank only adds HfO₂ to HfO₂, which should shift nothing, yet its vacuum step lies 0.21 ± 0.05 V from that of the stack with no layer, for an unknown cause. So the zero of these shifts is unsure by about that much, and those from the blank were mostly more negative than the measured ones.", "threshold_shift_of_all_cells_V": {"mean": -0.306, "standard_error": 0.077, "cells": 124, "mean_from_the_stack_with_no_layer": -0.094}, "r2SCAN": {"vacuum_step_hafnia_less_silica_eV": -0.801, "slab_gap_eV": 3.301, "highest_filled_state_shares": {"Si": 0.0, "O": 0.95, "Hf": 0.05, "Li": 0.0, "Sn": 0.0}, "lowest_empty_state_shares": {"Si": 0.05, "O": 0.53, "Hf": 0.08, "Li": 0.0, "Sn": 0.34}, "threshold_shift_V": -0.519, "largest_force_left_eV_per_angstrom": 0.1, "dopants": {"Li": {"effective_coordination_number": 3.23, "oxygen_bond_angstrom": 1.98, "share_of_its_oxygens_on_Si": 0.86, "share_of_its_oxygens_on_Hf": 0.43}, "Sn": {"effective_coordination_number": 4.82, "oxygen_bond_angstrom": 2.016, "share_of_its_oxygens_on_Si": 0.8, "share_of_its_oxygens_on_Hf": 0.4}}, "Si_O_Si_bridges": 38, "oxygens_on_one_Si": 20, "O_O_bonds": 0}, "structure_from_the_learned_potentials": {"cell_angstrom": [10.5, 10.5, 27.0], "elements": "Si Si O O O O Si Si O Si Si Si O O Si O O O O O Si Si Si O Si Si O O Si Si O Si O O O O O Si Si O O O O O O O O O O O Si O Si O O O Si O O O Si O O O O O O O O Si Si O O O O O Hf Hf Hf O O O Hf O O O O O Hf O Hf O Hf O O O O Hf O O Hf O Hf Hf Hf O O Hf Hf O Hf O O O O O Hf O O O O O Hf Hf Hf O Hf O Hf O O O O O O Hf O O O O O Hf O Hf O O O Li Sn O Li O Sn", "tags": "111011101000100000101010100111110001000011100110010010100101111001100101112111111212122221212121122212221112112222121112212121122211112222221121111111111", "positions_angstrom": [[0.867, 2.379, 10.5], [8.186, 0.96, 9.295], [1.917, 5.664, 9.621], [2.651, 1.291, 7.339], [4.082, 0.904, 11.038], [8.399, 0.563, 12.565], [4.121, 0.919, 12.69], [8.625, 1.405, 6.23], [7.462, 6.25, 11.9], [2.862, 2.906, 7.27], [1.826, 6.92, 8.622], [10.411, 3.842, 6.18], [4.75, 7.3, 12.547], [6.499, 3.457, 7.503], [7.624, 4.631, 7.547], [4.256, 3.054, 6.348], [7.015, 5.874, 6.723], [8.949, 10.359, 5.807], [4.86, 2.29, 13.024], [7.37, 8.236, 5.681], [9.741, 0.475, 11.727], [3.783, 0.12, 7.377], [2.836, 4.445, 10.071], [3.461, 9.398, 6.346], [8.02, 7.767, 11.833], [7.291, 8.768, 8.888], [8.755, 1.414, 7.873], [3.749, 5.073, 13.668], [8.103, 5.015, 12.63], [8.678, 3.716, 9.969], [8.868, 2.606, 14.598], [9.881, 5.545, 15.172], [2.096, 7.242, 5.476], [6.136, 8.044, 7.998], [7.091, 1.838, 5.744], [9.344, 5.347, 13.649], [9.135, 4.276, 7.093], [0.604, 6.722, 5.964], [6.324, 7.329, 6.534], [3.176, 3.6, 8.728], [8.916, 8.328, 17.159], [7.291, 8.477, 13.087], [7.748, 2.366, 9.99], [7.843, 4.937, 9.111], [9.776, 2.42, 5.598], [7.424, 8.212, 10.375], [1.239, 8.097, 9.553], [1.421, 3.504, 6.763], [3.222, 7.095, 7.799], [9.649, 7.692, 11.774], [3.409, 7.758, 6.321], [8.639, 8.682, 7.929], [3.744, 6.07, 12.327], [4.869, 7.239, 5.812], [2.751, 9.304, 11.22], [10.0, 7.893, 5.699], [8.78, 8.806, 6.28], [1.662, 1.044, 9.942], [7.026, 10.352, 9.136], [4.0, 5.12, 11.004], [7.42, 8.596, 16.721], [2.142, 6.552, 12.412], [10.223, 3.153, 9.581], [5.224, 0.85, 7.152], [3.758, 9.966, 8.838], [8.914, 4.152, 11.51], [1.961, 3.45, 11.007], [0.204, 5.249, 5.343], [0.657, 6.54, 7.581], [2.977, 0.053, 10.196], [5.748, 2.313, 6.631], [9.394, 0.265, 10.165], [0.792, 5.777, 18.036], [4.16, 7.254, 15.152], [7.877, 2.335, 21.651], [1.478, 2.067, 18.057], [5.583, 8.526, 14.301], [1.129, 3.993, 17.226], [2.936, 0.452, 17.665], [10.022, 0.082, 15.16], [6.546, 2.614, 17.902], [2.627, 5.839, 21.645], [10.295, 0.802, 17.198], [10.318, 2.338, 21.594], [4.914, 10.071, 13.158], [7.879, 5.833, 21.646], [2.62, 9.338, 21.649], [10.272, 7.59, 19.638], [9.023, 7.587, 21.224], [8.782, 5.038, 16.214], [6.436, 9.334, 20.124], [1.84, 8.459, 14.058], [9.024, 0.584, 21.226], [6.425, 7.491, 16.104], [7.55, 4.081, 19.835], [4.73, 9.716, 15.994], [6.547, 9.332, 17.926], [3.77, 0.586, 21.224], [5.022, 0.585, 19.64], [7.552, 0.582, 19.838], [7.987, 3.143, 16.339], [5.023, 7.584, 19.637], [3.77, 7.588, 21.221], [3.773, 4.087, 21.226], [6.037, 0.664, 16.868], [0.86, 9.547, 17.972], [8.29, 0.985, 16.904], [1.187, 5.84, 20.118], [2.255, 6.702, 14.901], [5.141, 5.914, 17.853], [6.437, 5.834, 20.123], [7.551, 7.586, 19.836], [5.022, 4.085, 19.641], [10.274, 0.586, 19.638], [2.314, 7.408, 16.757], [10.319, 5.839, 21.591], [0.289, 7.665, 17.462], [3.03, 4.183, 16.754], [5.98, 4.182, 15.864], [2.3, 7.59, 19.83], [2.302, 0.589, 19.833], [1.744, 0.533, 16.072], [6.436, 2.332, 20.124], [1.367, 10.315, 14.245], [1.184, 9.339, 20.119], [4.316, 1.753, 17.167], [4.833, 3.999, 17.528], [10.315, 9.339, 21.594], [1.187, 2.338, 20.121], [2.625, 2.338, 21.65], [7.214, 9.676, 15.459], [2.634, 0.971, 13.319], [3.583, 9.245, 18.258], [6.958, 4.144, 13.261], [5.061, 9.334, 21.592], [9.024, 4.083, 21.222], [5.067, 2.334, 21.598], [5.069, 5.838, 21.597], [7.872, 9.335, 21.657], [2.301, 4.088, 19.835], [0.856, 4.76, 15.284], [4.444, 7.782, 17.218], [10.273, 4.084, 19.636], [8.207, 0.732, 14.51], [0.023, 7.029, 15.461], [0.327, 9.941, 12.354], [6.527, 1.73, 15.237], [4.659, 8.875, 11.569], [5.264, 3.796, 14.102], [9.958, 2.813, 16.987], [9.956, 3.248, 13.158], [0.053, 1.915, 11.856], [1.093, 8.136, 11.549]]}, "structure_after_r2SCAN": {"cell_angstrom": [10.5, 10.5, 27.0], "elements": "Si Si O O O O Si Si O Si Si Si O O Si O O O O O Si Si Si O Si Si O O Si Si O Si O O O O O Si Si O O O O O O O O O O O Si O Si O O O Si O O O Si O O O O O O O O Si Si O O O O O Hf Hf Hf O O O Hf O O O O O Hf O Hf O Hf O O O O Hf O O Hf O Hf Hf Hf O O Hf Hf O Hf O O O O O Hf O O O O O Hf Hf Hf O Hf O Hf O O O O O O Hf O O O O O Hf O Hf O O O Li Sn O Li O Sn", "tags": "111011101000100000101010100111110001000011100110010010100101111001100101112111111212122221212121122212221112112222121112212121122211112222221121111111111", "positions_angstrom": [[0.855, 2.383, 10.495], [8.175, 0.966, 9.29], [1.944, 5.661, 9.616], [2.651, 1.291, 7.339], [4.062, 0.905, 10.98], [8.355, 0.586, 12.496], [4.113, 0.878, 12.622], [8.625, 1.405, 6.23], [7.477, 6.238, 11.808], [2.862, 2.906, 7.27], [1.826, 6.92, 8.622], [10.411, 3.842, 6.18], [4.813, 7.245, 12.494], [6.499, 3.457, 7.503], [7.624, 4.631, 7.547], [4.256, 3.054, 6.348], [7.015, 5.874, 6.723], [8.949, 10.359, 5.807], [4.824, 2.267, 12.918], [7.37, 8.236, 5.681], [9.713, 0.497, 11.684], [3.783, 0.12, 7.377], [2.846, 4.434, 10.077], [3.461, 9.398, 6.346], [8.075, 7.733, 11.812], [7.291, 8.768, 8.888], [8.755, 1.414, 7.873], [3.837, 4.998, 13.68], [8.03, 4.991, 12.583], [8.672, 3.714, 9.966], [8.728, 2.672, 14.539], [9.822, 5.552, 15.135], [2.096, 7.242, 5.476], [6.136, 8.044, 7.998], [7.091, 1.838, 5.744], [9.22, 5.334, 13.652], [9.135, 4.276, 7.093], [0.604, 6.722, 5.964], [6.324, 7.329, 6.534], [3.176, 3.6, 8.728], [8.89, 8.375, 17.043], [7.341, 8.434, 13.074], [7.734, 2.371, 9.974], [7.843, 4.937, 9.111], [9.776, 2.42, 5.598], [7.489, 8.234, 10.368], [1.252, 8.079, 9.582], [1.421, 3.504, 6.763], [3.222, 7.095, 7.799], [9.701, 7.623, 11.786], [3.409, 7.758, 6.321], [8.639, 8.682, 7.929], [3.836, 5.974, 12.339], [4.869, 7.239, 5.812], [2.752, 9.303, 11.217], [10.0, 7.893, 5.699], [8.78, 8.806, 6.28], [1.639, 1.043, 9.931], [7.026, 10.352, 9.136], [4.043, 5.062, 10.985], [7.38, 8.629, 16.635], [2.235, 6.486, 12.434], [10.217, 3.161, 9.572], [5.224, 0.85, 7.152], [3.758, 9.966, 8.838], [8.896, 4.126, 11.51], [1.949, 3.451, 11.004], [0.204, 5.249, 5.343], [0.657, 6.54, 7.581], [2.948, 0.046, 10.178], [5.748, 2.313, 6.631], [9.403, 0.28, 10.121], [0.806, 5.797, 17.947], [4.066, 7.32, 15.018], [7.864, 2.348, 21.566], [1.436, 2.065, 17.968], [5.582, 8.49, 14.205], [1.07, 3.996, 17.144], [2.862, 0.463, 17.581], [9.958, 0.183, 15.033], [6.49, 2.61, 17.851], [2.614, 5.853, 21.56], [10.24, 0.789, 17.1], [10.305, 2.351, 21.509], [4.931, 10.037, 13.066], [7.866, 5.847, 21.561], [2.607, 9.352, 21.564], [10.259, 7.604, 19.552], [9.01, 7.6, 21.139], [8.798, 5.055, 16.259], [6.423, 9.348, 20.039], [1.681, 8.415, 13.856], [9.011, 0.597, 21.141], [6.363, 7.517, 16.057], [7.536, 4.094, 19.749], [4.694, 9.732, 15.923], [6.552, 9.384, 17.849], [3.757, 0.599, 21.139], [5.009, 0.598, 19.554], [7.538, 0.596, 19.753], [7.955, 3.165, 16.335], [5.01, 7.597, 19.552], [3.757, 7.601, 21.136], [3.76, 4.1, 21.14], [5.961, 0.675, 16.808], [0.822, 9.556, 17.89], [8.222, 1.024, 16.798], [1.174, 5.853, 20.033], [2.207, 6.668, 14.767], [4.872, 5.937, 17.707], [6.424, 5.847, 20.038], [7.537, 7.599, 19.751], [5.009, 4.098, 19.556], [10.261, 0.599, 19.553], [2.234, 7.473, 16.609], [10.306, 5.852, 21.506], [0.263, 7.67, 17.381], [2.955, 4.122, 16.636], [5.998, 4.241, 15.865], [2.287, 7.603, 19.745], [2.289, 0.602, 19.747], [1.686, 0.485, 15.978], [6.423, 2.345, 20.039], [1.297, 10.306, 14.152], [1.171, 9.352, 20.034], [4.252, 1.768, 17.101], [4.748, 4.006, 17.452], [10.301, 9.352, 21.508], [1.174, 2.351, 20.036], [2.612, 2.352, 21.565], [7.168, 9.711, 15.378], [2.634, 0.905, 13.28], [3.53, 9.272, 18.2], [6.817, 4.172, 13.137], [5.048, 9.348, 21.506], [9.011, 4.096, 21.136], [5.054, 2.348, 21.513], [5.056, 5.852, 21.512], [7.859, 9.348, 21.572], [2.288, 4.101, 19.749], [0.786, 4.743, 15.188], [4.322, 7.823, 17.104], [10.26, 4.097, 19.55], [8.118, 0.783, 14.427], [-0.024, 7.026, 15.38], [0.286, 9.953, 12.286], [6.396, 1.792, 15.158], [4.62, 8.81, 11.51], [5.291, 3.619, 14.152], [9.935, 2.783, 16.873], [9.962, 3.29, 13.195], [0.032, 1.929, 11.85], [1.134, 8.109, 11.603]]}, "run_times": ["melt and quench of 2 cells with the learned potential PET-MAD, 64 runs (153 atoms): 2,410 to 6,810 s each on 4 vCPUs (AMD EPYC, Intel Xeon).", "r²SCAN relaxation, 128 runs (153 atoms): 100 to 807 s each on 16 vCPUs (AMD EPYC, Intel Xeon).", "HSE06 single point, 4 runs (153 atoms): 536 to 932 s each on 16 vCPUs (AMD EPYC, Intel Xeon)."]}